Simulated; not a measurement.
{"formula": "Pd3CuAu2", "space_group": "Cmmm", "property": "orbital make-up of the electronic states", "method": {"name": "r²SCAN, with Löwdin's projections of the states", "program": "our DFT code", "known_error": "In our tests on 61 crystals, our DFT code and VASP agreed within 0.05 eV on a centre and 1 point on a share nine times in ten, but another choice of orbitals often changes a share by 10 to 60% of itself, and typically moves a centre by 0.1 eV, or by 0.3 for an early metal's d and 0.7 for a metal's p."}, "notes": ["Our DFT code projects the states on free atoms' orbitals, made orthogonal by Löwdin's method, and our own script averages over energy, so counts and shares are approximate.", "A shell's centre is the mean energy of the middle 80% of its filled states, over all its element's atoms, and its marks are the means around their 10% and 90% points. Its count includes its share of the bonds, so a formally empty shell has one too.", "Energies are from the Fermi level, and states are counted down to −12 eV. A shell may have gaps between its marks, so its centre is a mean and needn't be a level. Weight in a distant band can pull a mark far out, and the centre too.", "Densities of states are of both spins, and are converged to about 5%, except beside narrow peaks and in dips. Those at the Fermi level are averaged over about 0.1 eV, so beside a steep edge they take in its tail.", "The rest of the states lies in shells that aren't named, such as most elements' outer s, or in no orbital, as between the atoms. Most metals' empty p shells aren't projected on, so their neighbours' counts and shares take in part of that weight.", "These states are calculated without spin–orbit coupling, which would split Au 5d."], "structure": {"cell": {"a": 3.969, "b": 11.949, "c": 7.712}, "sites": [["Pd", "4k", 0, 0, 0.2412], ["Pd", "8n", 0, 0.3298, 0.2325], ["Cu", "4i", 0, 0.1669, 0], ["Au", "2b", 0.5, 0, 0], ["Au", "2c", 0.5, 0, 0.5], ["Au", "4j", 0, 0.1672, 0.5]], "relaxed_in": "r²SCAN", "starting_structure": "a calculated one from the Alexandria database"}, "values": {"filled_shells": {"Pd 4d": {"electrons_per_atom": 9.4, "centre_eV": -2.19, "lower_mark_eV": -4.7, "upper_mark_eV": -0.5}, "Cu 3d": {"electrons_per_atom": 9.8, "centre_eV": -1.97, "lower_mark_eV": -3.4, "upper_mark_eV": -0.7}, "Au 5d": {"electrons_per_atom": 9.7, "centre_eV": -4.12, "lower_mark_eV": -5.7, "upper_mark_eV": -1.5}}, "states_at_the_fermi_level_per_eV_per_atom": 0.49, "mean_states_per_eV_per_atom_in_ranges_from_the_fermi_level": {"−1.5 to 0 eV": 1.9, "−0.3 to 0 eV": 0.9, "0 to 0.3 eV": 0.42, "0 to 1.5 eV": 0.29}, "shares_at_the_fermi_level_percent": {"Pd 4d": 62, "Au 5d": 11, "Cu 3d": 6, "the rest": 21}, "states_at_the_fermi_level_per_eV_per_atom_of_its_element": {"Pd 4d": 0.6, "Cu 3d": 0.19, "Au 5d": 0.16}}, "ground_state": {"method": "r²SCAN", "program": "our DFT code", "energy_above_hull_meV_per_atom": 22, "magnetic_order": "none"}, "notes_on_the_results": {"notes": ["Within 1.5 eV of the Fermi level the density of states, per eV and atom and averaged over about 0.1 eV, is highest (2.56) at −1.10 eV. Within 1.5 eV of the Fermi level it is lowest (0.21) at the upper end of that range."]}, "run_times": {"this_property": ["Our DFT code, r²SCAN single point with density of states (12 atoms, 500 k-points, 2,601-point k-mesh for the density of states): 62 s on 16 vCPUs (Intel Xeon)."]}}